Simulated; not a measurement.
{"formula": "ZnTiO3", "space_group": "R-3c", "property": "band gap under pressure", "method": {"name": "r²SCAN, from cells of slightly less and more volume with the shape and atoms relaxed, at 0 K", "program": "dft", "known_error": "In our tests of r²SCAN on nine mostly stiff crystals without moments, the gap's dE/d ln V was on average 1.0 eV from the measured one and its dE/dP 7 meV per GPa, though a soft crystal's error per GPa can be many times that."}, "notes": ["The remaining notes are on the crystal's structure and ground state.", "The gap in r²SCAN is typically 20 to 30% too narrow, by our tests."], "values": {"gap_slope_with_pressure_meV_per_GPa": 14.5, "gap_slope_with_log_volume_eV": -3.13, "least_direct_gap_slope_with_log_volume_eV": -2.8, "hydrostatic_bulk_modulus_GPa": 215}, "structure": {"cell": {"a": 5.123, "c": 13.504}, "sites": [["Zn", "6a", 0, 0, 0.25], ["Ti", "6b", 0, 0, 0], ["O", "18e", 0.376, 0, 0.25]], "relaxed_in": "r²SCAN", "starting_structure": "a guess, made by putting other elements into a known structure and scaling its cell"}, "ground_state": {"method": "r²SCAN", "program": "dft", "energy_above_hull_meV_per_atom": 67, "band_gap_eV": 2.77, "magnetic_order": "none"}, "notes_on_the_results": {"notes": ["With 2% less and more volume (steps of 0.02 in ln V), and the shape and atoms relaxed, the pressure changes by +4.48 and −4.12 GPa, which is a bulk modulus of 215 GPa. Each 1% of volume changes a by 0.24% and c by 0.51%.", "The r²SCAN gap changes by +62 meV when squeezed and by −63 meV when stretched, so dE/d ln V is −3.13 eV and dE/dP is 14.5 meV per GPa.", "The least direct gap changes by +54 meV when squeezed and by −58 meV when stretched, so its dE/d ln V is −2.80 eV and its dE/dP is 13.0 meV per GPa.", "The remaining notes are on the crystal's structure and ground state.", "Another structure of this formula, one from the Materials Project in space group R-3, lies 58 meV per atom below the crystal."]}, "run_times": {"this_property": ["r²SCAN relaxation in a fixed cell, 5 runs (10 atoms, 432 k-points): from 6 s to 7 s (both of those: 3 steps) on 16 vCPUs (AMD EPYC), summing to 32 s.", "r²SCAN single point with band energies, 3 runs (10 atoms, 108 k-points, bands at 35 k-points): 7 to 8 s each on 4 vCPUs (AMD EPYC), summing to 22 s.", "Together these used 10 vCPU-minutes."]}}